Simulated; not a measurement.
{"property": "core-level binding energies and their shifts (XPS)", "surface": "TiN(111), with a full layer of NH in the places of the next N", "species": "What this step leaves on the surface.", "step": "First ligand exchange, on TiN(111), with a full layer of NH in the places of the next N: SiCl₄ binds at N–H and loses Cl as HCl", "equation": "N–H* + SiCl₄ → N–SiCl₃* + HCl", "notation": "A star marks what is bound to the surface.", "molecules": ["SiCl₄, silicon tetrachloride", "HCl, hydrogen chloride"], "structure_from": "r²SCAN+rVV10 in our DFT code relaxed it, after a search with a learned potential. In that functional the step's energy is -0.65 eV, where a negative one is downhill. That doesn't show that the step occurs, and the product may have lower forms.", "series": ["Core levels after a step on several surfaces: SiCl₄ binds at X–H and loses Cl as HCl, changing the surface", "Core levels after a step on TiN(111), with a full layer of NH in the places of the next N: MCl₄ binds at N–H and loses Cl as HCl, changing the central atom M", "Core levels after a step on TiN(111), with a full layer of NH in the places of the next N: a precursor of Si binds at N–H and loses Cl as HCl, changing the rest of the precursor"], "slab": "The slab was cut from the bulk crystal, with 7 atomic layers, of which 4 are Ti. The lowest 3 are held at the bulk's places. A held layer of O covers its back. Here its cell has 48 Ti, 48 N, 12 O, 11 H, Si and 3 Cl in all, on 0.93 nm², which makes 1.08 of the added species per nm². The full, ordered layer is an idealised ending.", "definition": "A binding energy is the energy that takes one electron out of that atom's core shell, with the other electrons relaxed and the nuclei held, as in the main line of an X-ray photoelectron spectrum (XPS). It counts from the Fermi level. For a shift from a gas, the clean face's work function is added. A shift is this line less the other, so that a positive one is a higher binding energy. Its initial-state part is the change in the depth of the shell's Kohn–Sham level without a hole, and its final-state part is the rest, which is negative where the hole is better screened. Satellites, multiplets and vibrations are left out.", "method": "Plane-wave PAW DFT in VASP 6.6.1, in r²SCAN, RPBE and PBEsol, all on that one structure, with a cutoff of 450 eV, real-space projectors, Gaussian smearing of 0.15 eV, a shifted 3×3 mesh, and the Coulomb kernel cut off across the vacuum. The PAW files are Ti_sv, N_GW, O, H, Si_GW and Cl_GW. Each energy is the difference of two self-consistent total energies, with and without the hole (ΔSCF). The hole is spherical and has no spin, and the rest of the core is frozen. The runs have no spin. The electron goes to the Fermi level. Our own classical correction, for a charge and its mirror image with the calculated dipole, takes out the repulsion of the hole's periodic images. Charges are Bader's, from critic2, and count the hole's own. They're only a rough guide to a shift, since a hole makes its atom's basin swell, and the border between two atoms of one element moves easily. So a species' gain of Bader electrons overstates what the hole draws from the slab, most of all where its atom is bonded to the surface. A bond here is a distance within about 0.4 Å of the sum of two covalent radii. For H that is 0.3 Å, so a line's fragment may be named without an H that bridges to the surface.", "scale": "The calculation gives only differences, so each functional is made to match one measured line of each element, which no shift depends on: Si 2p3/2 at 107.1 eV in SiH4 gas (our estimate from the 107.3 eV that Ozaki et al., 2016 give for Si 2p, which we take for the doublet's centre); Cl 2p3/2 at 207.39 eV in HCl gas (as given by Beach, 1985); N 1s at 405.52 eV in NH3 gas (as given by Jana and Herbert, 2023); Ti 2p3/2 at 453.8 eV from the Fermi level in titanium (as given by the X-Ray Data Booklet).", "known_errors": "Our lab check was on faces of metals, clean and with atoms or small molecules. r²SCAN missed 19 measured shifts of the substrate's own top atoms by 0.07 eV on average, or 20% of their mean size (RPBE by 0.06 eV and PBEsol by 0.06 eV), and by 0.1 at most, and had the right sign in 15 of the 15 of 0.2 eV or more. It missed 34 binding energies by 0.20 eV on average, or 0.05% (RPBE by 0.26 eV and PBEsol by 0.27 eV), and by 0.7 at most. In a change of those from one species or surface to another it missed by 0.29 eV, or 23% of the changes' mean size. That met our own marks. It had no case like this one, with such a species on this sort of substrate, so these values' errors may be larger. The scale of Ti is set in a metallic crystal, and carries over to other materials less well. On such scales r²SCAN's binding energies of gases were off from measurements by -0.1 to +0.1 eV for Sn, -1.2 to -0.3 eV for Ti, -1.1 to -0.3 eV for Cr, +0.3 to +0.4 eV for Fe and +0.2 to +0.9 eV for Co (at most 0.3%), and no other element was tested. A distance between such a line and another element's has that error too, and shifts between like compounds should be surer. On the molecules by which we chose the PAW files, r²SCAN's shifts differed on average from those of all-electron PySCF, whose whole core relaxes, by 0.18 eV for Si (7%; 6 molecules; 0.11 eV in the final-state part alone), 0.09 eV for Cl (3%; 7 molecules; 0.03 eV in the final-state part alone), 0.04 eV for N (1%; 8 molecules; 0.02 eV in the final-state part alone) and 0.09 eV for Ti (3%; 3 molecules; 0.10 eV in the final-state part alone). In tests on Al, Cu or Ru, a line moved by 0.02 eV on average and 0.07 at most with the holes twice as far apart, at the same coverage (6 holes, in PBEsol); by 0.01 eV on average and 0.02 at most with a finer k-mesh (6 holes, in PBEsol); by 0.04 eV on average and 0.14 at most with a cutoff of 600 eV and exact projectors (6 holes, in r²SCAN). At the top of a tall species the holes' distance moved one by 0.11 eV. No thicker slab of a metal was tested. No shift of a surface species from a free molecule was checked against measurements, and such a one also has the error of the face's vacuum level. The lines are for this coverage, and include the field of the species in the other cells. In three PBEsol tests outside metals, a quarter of the coverage moved a line by 0.14 to 0.37 eV, or 14 to 27% of the species' change to the vacuum level. A line also depends on its structure: bonds 0.02 Å shorter moved one molecule's Hf 4f by 0.22 eV.", "substrate": {"about": "Its own lines are of a hole in a supercell of 128 atoms of the bulk crystal, at the slab's calculated lattice. The scales' crystals have lattices of their own, so even a pure metal's line can differ a little from the one that sets its scale.", "binding_energy_eV": {"Ti 2p3/2": {"r²SCAN": 454.73, "RPBE": 454.75, "PBEsol": 454.76}, "N 1s": {"r²SCAN": 397.22, "RPBE": 397.22, "PBEsol": 397.43}}, "clean_face's_work_function_eV": {"r²SCAN": 2.43, "RPBE": 2.39, "PBEsol": 2.54}, "work_function_with_the_species_in_r²SCAN_eV": 3.73}, "lines": [{"line": "Si 2p3/2", "atom": "Si1", "which_is": "Si in Cl3Si, bonded to 3 Cl, and to N of the surface", "atoms_like_it_with_itself": 1, "bond_lengths_ang": {"Cl": [2.08, 2.08, 2.08], "surface N": [1.66]}, "height_over_the_clean_face's_outermost_heavy_atom_ang": 1.8, "binding_energy_eV": {"r²SCAN": 102.95, "RPBE": 102.67, "PBEsol": 102.68}, "shifts": [{"from": "free SiCl4's Si bonded to 4 Cl", "eV": {"r²SCAN": -4.82, "RPBE": -4.86, "PBEsol": -4.76}, "initial-state_part_in_r²SCAN_eV": -2.43, "final-state_part_in_r²SCAN_eV": -2.39}], "in_r²SCAN": {"bader_charge_without_and_with_the_hole_e": [2.9, 2.21], "species'_gain_of_bader_electrons_with_the_hole": 0.94, "correction_for_the_hole's_images_already_included_eV": -0.01}}, {"line": "Cl 2p3/2", "atom": "Cl2", "which_is": "Cl in Cl3Si, bonded to Si", "atoms_like_it_with_itself": 3, "bond_lengths_ang": {"Si": [2.08]}, "hydrogen_bonds": ["accepted from N, 2.46 Å from the H", "accepted from N, 2.45 Å from the H"], "height_over_the_clean_face's_outermost_heavy_atom_ang": 2.8, "binding_energy_eV": {"r²SCAN": 200.58, "RPBE": 200.41, "PBEsol": 200.43}, "shifts": [{"from": "free SiCl4's Cl bonded to Si", "eV": {"r²SCAN": -3.71, "RPBE": -3.81, "PBEsol": -3.72}, "initial-state_part_in_r²SCAN_eV": -1.8, "final-state_part_in_r²SCAN_eV": -1.91}], "in_r²SCAN": {"bader_charge_without_and_with_the_hole_e": [-0.75, -0.09], "species'_gain_of_bader_electrons_with_the_hole": 0.52, "correction_for_the_hole's_images_already_included_eV": -0.1}}, {"line": "N 1s", "atom": "N3", "which_is": "surface N bonded to 3 Ti, and to Si of the species", "atoms_like_it_with_itself": 1, "bond_lengths_ang": {"Ti": [2.12, 2.12, 2.12], "species Si": [1.66]}, "height_over_the_clean_face's_outermost_heavy_atom_ang": 0.2, "binding_energy_eV": {"r²SCAN": 396.88, "RPBE": 396.82, "PBEsol": 397.03}, "shifts": [{"from": "the substrate's own line", "eV": {"r²SCAN": -0.34, "RPBE": -0.39, "PBEsol": -0.4}, "initial-state_part_in_r²SCAN_eV": -0.84, "final-state_part_in_r²SCAN_eV": 0.5}], "in_r²SCAN": {"bader_charge_without_and_with_the_hole_e": [-1.92, -1.55], "correction_for_the_hole's_images_already_included_eV": -0.02}}], "agreement_of_the_functionals": {"shifts_whose_sign_they_agree_on": 3, "shifts_whose_sign_they_disagree_on": 0, "their_mean_span": "0.09 eV, or 3% of the shifts' mean size"}, "clean_face's_top_atoms'_binding_energies_in_r²SCAN_eV": ["N bonded to H and 3 Ti, 0.0 Å deep: 396.56", "N bonded to 6 Ti, 2.3 Å deep: 397.12"], "structure": {"about": "In Å, with z along the outward normal. The atoms with lines are numbered, and the rest of the species and the slab's nearest atoms follow.", "cell_ang": [[10.347, 0.0, 0.0], [-5.174, 8.961, 0.0], [0.0, 0.0, 23.0]], "atoms": ["Si1 0.00 0.00 0.00", "Cl2 1.85 0.00 0.95", "N3 0.00 0.00 -1.66", "Cl -0.92 -1.61 0.95", "Cl -0.93 1.60 0.95", "Ti -1.74 0.00 -2.88", "Ti 0.87 -1.50 -2.88", "Ti 0.87 1.51 -2.88", "H -2.61 1.54 -0.83", "H -0.03 -3.04 -0.83", "H 2.65 1.49 -0.83", "H -2.62 -1.55 -0.83", "H 2.65 -1.49 -0.83", "H -0.03 3.04 -0.83", "N -0.86 -1.49 -4.12", "N -0.86 1.49 -4.12", "N 1.72 0.00 -4.12", "N -2.60 -1.50 -1.84", "N -2.60 1.50 -1.84", "N 0.00 -3.00 -1.85", "N 0.00 3.00 -1.84", "N 2.60 -1.50 -1.84", "N 2.60 1.50 -1.84"]}, "run_times": ["the ground state of a slab in VASP, in PBEsol and then RPBE and then r²SCAN (123 atoms): 2,359 s on 16 vCPUs (Intel Xeon).", "a core hole of a slab in VASP, in PBEsol and then RPBE and then r²SCAN, 3 runs (123 atoms): 3,717 to 4,041 s each on 16 vCPUs (AMD EPYC, Intel Xeon)."]}